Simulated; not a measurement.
{"formula": "Pd6InGe", "space_group": "P4/mmm", "property": "electric field gradients and quadrupole couplings", "method": {"name": "r²SCAN", "program": "our DFT code", "known_error": "In our tests on 74 crystals, 83 quadrupole couplings of various elements lay typically 10% from the measured ones, and within 25% four times in five, though small ones can be far off."}, "notes": ["The gradients are for atoms at rest. Vzz is the tensor's principal value of largest size. A coupling is the size of eQVzz/h, for the isotope's tabulated quadrupole moment Q (Stone, IAEA, INDC(NDS)-0833, 2021). A site's number counts its element's sites in the structure's order.", "Spin–orbit coupling is left out, which can move the gradients at and beside In. In our tests it moved some heavy elements' by next to nothing, and Bi's in Bi₂Se₃ by over half."], "caution": "Some of these results are doubtful; see the notes after them.", "structure": {"cell": {"a": 3.962, "c": 7.842}, "sites": [["Pd", "1a", 0, 0, 0], ["Pd", "1b", 0, 0, 0.5], ["Pd", "4i", 0, 0.5, 0.2606], ["In", "1c", 0.5, 0.5, 0], ["Ge", "1d", 0.5, 0.5, 0.5]], "relaxed_in": "r²SCAN", "starting_structure": "a calculated one from the Alexandria database"}, "values": {"sites": {"Pd1": {"Vzz_1e21_V_per_m2": -5.54, "asymmetry": 0.0, "isotope": "105Pd", "quadrupole_coupling_size_MHz": 88.5, "highest_NQR_line_MHz": 26.5}, "Pd2": {"Vzz_1e21_V_per_m2": -6.14, "asymmetry": 0.0, "isotope": "105Pd", "quadrupole_coupling_size_MHz": 97.9, "highest_NQR_line_MHz": 29.4}, "Pd3": {"Vzz_1e21_V_per_m2": -6.51, "asymmetry": 0.03, "isotope": "105Pd", "quadrupole_coupling_size_MHz": 104, "highest_NQR_line_MHz": 31.2}, "In": {"Vzz_1e21_V_per_m2": 1.2, "asymmetry": 0.0, "Vzz_axis": "along c", "isotope": "115In", "quadrupole_coupling_size_MHz": 22.4, "highest_NQR_line_MHz": 3.74}, "Ge": {"Vzz_1e21_V_per_m2": -0.59, "asymmetry": 0.0, "isotope": "73Ge", "quadrupole_coupling_size_MHz": 2.8, "highest_NQR_line_MHz": 0.467}}}, "ground_state": {"method": "r²SCAN", "program": "our DFT code", "energy_above_hull_meV_per_atom": 62, "magnetic_order": "none"}, "notes_on_the_results": {"notes": ["By Löwdin's projections, In's p orbital along the axis of Vzz holds 0.67 electrons, and the two across it 0.68 each on average. These counts move charge from anions to cations, so they compare only between sites with like neighbours, and to about 0.03 electron. In our tests an imbalance of under 0.2 electron followed the gradient poorly.", "The gradient at Pd1, Pd2 and Pd3 is what is left of large parts that cancel. In our repeats of gradients over 0.3 × 10²¹ V/m² that passed our other checks, our DFT code's and VASP's sizes differed by over a quarter at 3 of 36 sites of Pd and 12 of 55 of Pt.", "At Pd1, Pd2, Pd3 and Ge, a coarser mesh of k-points may change the gradient by up to a quarter, or by 0.04 × 10²¹ V/m² where it is small."]}, "run_times": {"this_property": ["Our DFT code, r²SCAN single point with electric field gradients (8 atoms, 3,150 k-points): 15 s on 16 vCPUs (AMD EPYC).", "Our DFT code, r²SCAN single point with electric field gradients (8 atoms, 1,536 k-points): 30 s on 4 vCPUs (AMD EPYC).", "Our DFT code, r²SCAN single point (8 atoms, 810 k-points): 27 s on 4 vCPUs (AMD EPYC).", "Together these used 7.8 vCPU-minutes."]}}